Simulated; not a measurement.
{"formula": "MgCdMnCl6", "space_group": "P4_2nm", "property": "altermagnetism and spin splitting", "method": {"name": "r²SCAN+U (U = 1.7 eV on Mn)", "program": "dft", "known_error": "Its classing of a given order agreed with a second analysis for all 137 antiferromagnets in our tests, so it is as sure as the calculated order and structure."}, "notes": ["These values belong to the calculated collinear order, which may well not be the real one, and another order would have others.", "In the calculated order, spins are opposed in half of the Mn–Mn pairs at 6.07 Å and in half at 7.15 Å. The real crystal's pattern can be another.", "The remaining notes are on the crystal's structure and ground state.", "In our tests on five chlorides and bromides, the gap in r²SCAN with a U was up to 1.5 eV too narrow.", "r²SCAN+U can choose the wrong magnetic order, or give one to a crystal that really has none."], "values": {"is_altermagnet": false, "largest_spin_moment_within_a_sphere_μB": 4.5, "best_other_order_less_best_altermagnet_meV_per_magnetic_atom": -0.7}, "structure": {"cell": {"a": 6.07, "c": 11.439}, "sites": [["Mg", "2a", 0, 0, 0], ["Cd", "2a", 0, 0, 0.3331], ["Mn", "2a", 0, 0, 0.6662], ["Cl", "4c", 0.1904, 0.1904, 0.8351], ["Cl", "4c", 0.1987, 0.1987, 0.1598], ["Cl", "4c", 0.202, 0.202, 0.5045]], "relaxed_in": "r²SCAN+U (U = 1.7 eV on Mn)", "starting_structure": "a calculated one from the Alexandria database"}, "ground_state": {"method": "r²SCAN+U", "program": "dft", "energy_above_hull_meV_per_atom": 26, "magnetic_order": "antiferromagnetic"}, "notes_on_the_results": {"notes": ["It isn't an altermagnet, since a translation takes one spin's atoms to the other's, which makes the two spins' bands the same at every k-point. Of the orders that were searched, the best altermagnet lies 0.7 meV per Mn higher."]}}